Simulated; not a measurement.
{"formula": "YTe3", "space_group": "Cmcm", "property": "electron–phonon coupling and superconductivity", "method": {"name": "Harmonic phonons and their coupling to the electrons by linear response in PBEsol, with spin–orbit coupling, and then the isotropic Eliashberg equations, with an assumed μ* of 0.13, the conventional value (arXiv:cond-mat/9604124), which we take at the phonons' root mean square energy", "program": "dft", "known_error": "In our tests on 11 heavy superconductors it gave 0.4 to 3.4 times the measured transition temperatures, and typically 0.8 times."}, "notes": ["The mesh of phonons stands for a supercell 13 Å wide. The electrons' smearing of 0.4 eV, with which the phonons were calculated, can hide a weak charge-density wave. For the sums over the Fermi surface, the phonons and their coupling were interpolated onto a much denser mesh.", "The anisotropic transition temperature is from equations that let the gap vary over the Fermi surface, and follow the density of states away from the Fermi level.", "A transition temperature of zero means that none was found down to 0.1 K.", "It's in PBEsol since we don't run r²SCAN's linear response with spin–orbit coupling."], "caution": "Some of these results are doubtful; see the notes after them.", "structure": {"cell": {"a": 4.271, "b": 25.746, "c": 4.363}, "sites": [["Y", "4c", 0, 0.1702, 0.25], ["Te", "4c", 0, 0.2942, 0.25], ["Te", "4c", 0, 0.5726, 0.25], ["Te", "4c", 0, 0.9272, 0.25]], "relaxed_in": "r²SCAN+rVV10", "starting_structure": "a calculated one from the Materials Project"}, "values": {"electron_phonon_coupling_lambda": 0.35, "lambda_by_the_element_that_moves": {"Y": 0.05, "Te": 0.3}, "three_lowest_branches_share_of_lambda_percent": 13, "most_strongly_coupled_share_of_the_zone_that_gives_half_of_lambda_percent": 34, "superconducting_temperature_K": 0.0, "superconducting_temperature_at_other_mu_star_K": {"0.10": 0.21, "0.16": 0}, "superconducting_temperature_anisotropic_K": 0.19, "sommerfeld_coefficient_with_phonon_enhancement_mJ_per_K2_per_mol_of_formula_units": 3.2, "states_of_both_spins_at_fermi_level_per_eV_per_atom": 0.25, "plasma_energy_eV": 5.7, "root_mean_square_fermi_speed_1e6_m_per_s": 1.2, "coupling_weighted_logarithmic_mean_phonon_energy_meV": 12, "coupling_weighted_root_mean_square_phonon_energy_meV": 13, "lambda_times_mean_square_phonon_energy_meV2": 58, "phonon_energy_below_which_half_of_lambda_lies_meV": 12, "highest_phonon_energy_meV": 20}, "ground_state": {"method": "r²SCAN+rVV10", "program": "dft", "energy_above_hull_meV_per_atom": 0, "magnetic_order": "none"}, "notes_on_the_results": {"notes": ["A separate calculation in r²SCAN, without spin–orbit coupling, found an imaginary harmonic phonon, of 2.7i meV. So the crystal may distort, or its softest phonons may depend much on the method or the meshes, and these values may be well off.", "The values aren't for the structure given, but for the one to which it relaxes again in PBEsol without dispersion forces or spin–orbit coupling, where its volume is 2.6% smaller.", "With an eighth of the points on the mesh for the Fermi surface, λ comes out within 1%. The full mesh's density of states is within 3% of the converged one. The phonons' own mesh wasn't refined. The phonons were calculated directly at none of the wavevectors that would double the primitive cell, so an instability there could be missed.", "A run warned that the anisotropic equations gave gaps of both signs. An assumed μ* can then stand for too little repulsion, so their transition temperature may be too high."]}, "run_times": {"this_property": ["PBEsol single point (8 atoms, 60 k-points): 6 s on 4 vCPUs (AMD EPYC).", "PBEsol relaxation, 2 runs (8 atoms): 13 s (243 k-points, 7 steps) and 16 s (384 k-points, 6 steps) on 16 vCPUs (AMD EPYC).", "PBEsol+SOC DFPT electron–phonon coupling with its ground state, Boltzmann resistivity and Eliashberg equations (8 atoms, 243 k-points, 9-point q-mesh, 4,608-point fine k- and q-mesh): 2.0 h on 60 vCPUs (Intel Xeon).", "Together these used 117 vCPU-hours."]}}